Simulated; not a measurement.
{"property": "binding energies and charge levels of a defect pair", "host": "monoclinic ZrO₂", "formula": "ZrO2", "space_group": "P2_1/c", "defect": "Nb on a site of Zr next to an interstitial H", "symbol": "Nb_Zr–H_i", "method": "The defects' values and the gaps are calculated by DFT, and not measured. The main ones are the hybrid HSE06's, with PBE0's and r²SCAN's beside them where those were obtained. The program is the DFT code, a plane-wave PAW code, at 420 eV, with one mean-value k-point in each supercell. In every functional the cell is held at r²SCAN's lattice, and the host's sites and the distances between them are r²SCAN's. At each charge r²SCAN relaxed many starts in the small cell (sites, bonds made or broken, spins and random moves), and the best of those in the main cell. HSE06 then relaxed the best few at the charges that might be stable, with further starts where a carrier might settle on one atom. PBE0, whose gap is wider, relaxed HSE06's lowest states again. Charged cells have Kumagai and Oba's correction (Phys. Rev. B 89, 195205), by our own code, with the static permittivity. Band edges are the perfect crystal's in the same functional, a hybrid's from a coarse mesh plus r²SCAN's change to a fine one, and they aren't shifted to the measured gap. As a check of the size, r²SCAN's lowest structures were relaxed again in the large cell. There is no spin–orbit coupling, dispersion term or vibrational energy. Each run's spin is collinear and fixed. Open shells with no net spin were tried only on dangling bonds in a covalent crystal, or where some moments had turned over by themselves. Holes on separate anions were mostly tried only with parallel spins, so their net spin is undecided.", "known_error": "Against 60 measured levels of pairs, most of them in Si and none a deep one in an oxide, this method's HSE06 missed by 0.09 eV on average and by at most 0.42, so close levels or spins may be in the wrong order, and 14 of the 60 came out metastable or at or beyond a band's edge. Against 18 measured binding energies HSE06 missed by 0.21 eV on average and by at most 0.74, nearly always binding too strongly. Other functionals' values weren't checked against measurements. Levels in wide-gap oxides and nitrides are probably less sure, since they move with the share of exact exchange. The large cell moved about 95% of r²SCAN's levels and bindings by 0.09 eV or less, though it tends to move a layered host's further. Searching 61 defects again, with three times the random moves, found a lower state in HSE06 for 5 of them, by 0.2 to 0.5 eV, and at 7 of 183 stable charges.", "definitions": "The two parts are nearest neighbours of their kinds of site, and an interstitial lies beside its partner or on an atom beside it. A binding energy is the separate parts' energy less the pair's, so it's positive where they attract. At a fixed charge the parts share it in the cheapest way that their counted states allow, which may leave a hole (h⁺) or an electron (e⁻) to the crystal. At a given Fermi level each has its own stable charge, and electrons come and go at that level. A neutral defect is the lowest of its neutral state and its charged ones with their carriers given to the crystal, at the band's edge or self-trapped. Each charge has the lowest sites, shape and spin that were found for it, so a level may join states on unlike sites. Levels are thermodynamic. Stable charges, structures and unlabelled values are HSE06's. A level at or just beyond an edge is of a localised state, and may lie inside the real gap, above all where HSE06's is too narrow. Another functional's values are for the same charges, from its own valence band, and may lie outside its own gap. They're left out where no such state was obtained in it, or its lowest isn't counted. A state isn't counted if a carrier has over 30% of its weight spread on the far half of the atoms, so shallow, hydrogen-like levels are missing, and such a donor or acceptor shows as charged across the gap. Nor is one in which the host breaks down at an extreme charge, by joining its anions with more holes than the parts bring or by further atoms leaving their sites, though most that have a milder charge's shape do count, as do most pairs with v_O at +2. Such states weren't searched in full. A state's energy is its cell's less the perfect cell's, with its electrons exchanged at the valence band's top and no reservoir for its atoms. Its nearest atoms are in Å from its middle. An atom's moment is the spin in its share of the cell, which can be a neighbour's dangling bond's. A small v is a vacancy.", "notes_with_values_in_HSE06_unless_they_name_another_method": ["Some of these results are doubtful; see the notes after them."], "band_gap_eV": {"HSE06": 5.21, "PBE0": 5.97, "r2SCAN": 4.16}, "binding_energies": {"at_fixed_charge": [{"reaction": "Nb_Zr(+1) + H_i(+1) → Nb_Zr–H_i(+2)", "binding_eV": {"HSE06": -0.11, "PBE0": -0.11, "r2SCAN": -0.11, "r2SCAN_in_the_large_cell": -0.11}}, {"reaction": "Nb_Zr(0) + H_i(+1) → Nb_Zr–H_i(+1)", "binding_eV": {"HSE06": 0.09, "PBE0": 0.09, "r2SCAN": 0.09, "r2SCAN_in_the_large_cell": 0.09}}, {"reaction": "Nb_Zr(+1) + H_i(-1) → Nb_Zr–H_i(0)", "binding_eV": {"HSE06": 0.67, "PBE0": 0.68, "r2SCAN": 0.63, "r2SCAN_in_the_large_cell": 0.63}}, {"reaction": "Nb_Zr(0) + H_i(-1) → Nb_Zr–H_i(-1)", "binding_eV": {"HSE06": 0.26, "PBE0": 0.26, "r2SCAN": 0.28, "r2SCAN_in_the_large_cell": 0.28}}, {"reaction": "Nb_Zr(-1) + H_i(-1) → Nb_Zr–H_i(-2)", "binding_eV": {"HSE06": -0.07, "PBE0": -0.06, "r2SCAN": -0.07, "r2SCAN_in_the_large_cell": -0.08}}], "by_fermi_level_in_HSE06": [{"fermi_level": "the host's own trapped hole's", "reaction": "Nb_Zr(+1) + H_i(+1) → Nb_Zr–H_i(+2)", "doubt": "Undecided, since in HSE06 it would move by -0.5 eV with the rearranged states that aren't counted.", "binding_eV": {"HSE06": -0.11}}, {"fermi_level": "mid-gap", "reaction": "Nb_Zr(+1) + H_i(+1) → Nb_Zr–H_i(+2)", "binding_eV": {"HSE06": -0.11}}, {"fermi_level": "the conduction band's bottom", "reaction": "Nb_Zr(-1) + H_i(-1) → Nb_Zr–H_i(-2)", "binding_eV": {"HSE06": -0.07}}], "between_neutral_defects_in_HSE06": {"binding_eV": {"HSE06": 1.47}, "with_their_carriers_in_the_crystal": []}}, "stable_charges_in_HSE06": [2, 1, 0, -1, -2], "charge_transition_levels": [{"transition": "(+2/+1)", "above_valence_band_eV": {"HSE06": 3.59, "PBE0": 3.97, "r2SCAN": 3.03, "r2SCAN_in_the_large_cell": 3.03}, "below_conduction_band_in_HSE06_eV": 1.61}, {"transition": "(+1/0)", "above_valence_band_eV": {"HSE06": 3.63, "PBE0": 4.02, "r2SCAN": 2.69, "r2SCAN_in_the_large_cell": 2.68}, "below_conduction_band_in_HSE06_eV": 1.58}, {"transition": "(0/-1)", "above_valence_band_eV": {"HSE06": 4.2, "PBE0": 4.58, "r2SCAN": 3.58, "r2SCAN_in_the_large_cell": 3.58}, "below_conduction_band_in_HSE06_eV": 1.01}, {"transition": "(-1/-2)", "above_valence_band_eV": {"HSE06": 4.76, "PBE0": 5.15, "r2SCAN": 4.07, "r2SCAN_in_the_large_cell": 4.08}, "below_conduction_band_in_HSE06_eV": 0.45}], "parts_alone": {"Nb_Zr": {"stable_charges_in_HSE06": [1, 0, -1], "charge_transition_levels": [{"transition": "(+1/0)", "above_valence_band_eV": {"HSE06": 3.79, "PBE0": 4.17, "r2SCAN": 3.23, "r2SCAN_in_the_large_cell": 3.22}, "below_conduction_band_in_HSE06_eV": 1.42}, {"transition": "(0/-1)", "above_valence_band_eV": {"HSE06": 4.43, "PBE0": 4.82, "r2SCAN": 3.72, "r2SCAN_in_the_large_cell": 3.72}, "below_conduction_band_in_HSE06_eV": 0.77}]}, "H_i": {"stable_charges_in_HSE06": [1, -1], "charge_transition_levels": [{"transition": "(+1/-1)", "above_valence_band_eV": {"HSE06": 4.0, "PBE0": 4.39, "r2SCAN": 3.23, "r2SCAN_in_the_large_cell": 3.23}, "below_conduction_band_in_HSE06_eV": 1.21}], "levels_of_metastable_charges_between": [{"transition": "(+1/0)", "above_valence_band_eV": {"HSE06": 5.01}, "below_conduction_band_in_HSE06_eV": 0.2}, {"transition": "(0/-1)", "above_valence_band_eV": {"HSE06": 2.99}, "below_conduction_band_in_HSE06_eV": 2.22}]}}, "states": [{"method": "HSE06", "charge": 2, "stable_for_fermi_levels_eV": [0.0, 3.59], "net_spin_μB": 0, "structure": "One Nb lies on a 7-fold site of Zr, with 7 O at 1.91 to 2.26 Å. One H lies between the sites, with 1 O at 0.97 Å. Those two atoms are 2.99 Å apart.", "energy_eV": {"HSE06": -387.295}, "of_which_Kumagai_Oba_correction_eV": 0.323, "nearest_atoms": ["Nb 0.58 0.15 -1.37", "H -0.58 -0.15 1.37", "O -0.95 0.62 1.84", "O -0.54 1.53 -0.68", "O -1.55 -1.78 0.96", "O -1.01 -0.97 -1.63", "O 2.09 1.19 -2.28", "O 1.21 -1.28 -0.02", "O -0.13 0.74 -3.21", "O 1.71 1.15 0.27", "O 1.67 -1.42 -2.58", "O 0.82 -1.45 2.65", "Zr -2.92 -0.39 1.71", "Zr -0.25 0.06 3.96", "Zr 0.25 2.38 1.25", "O -2.00 -1.00 3.58", "O 1.24 1.25 2.91", "Zr 0.14 -2.97 1.29"], "next_state_found": {"method": "HSE06", "higher_by_eV": {"HSE06": 0.11}, "net_spin_μB": 0, "structure": "One H lies between the sites, with 1 O at 0.97 Å. One Nb lies on a 7-fold site of Zr, with 7 O at 1.89 to 2.27 Å and 1 H at 2.41 Å. Those two atoms are 2.41 Å apart."}}, {"method": "HSE06", "charge": 1, "stable_for_fermi_levels_eV": [3.59, 3.63], "net_spin_μB": 1, "structure": "One Nb lies on a 7-fold site of Zr, with 7 O at 2.05 to 2.21 Å and 1 H at 2.34 Å. One H lies between the sites, with 1 O at 0.97 Å. Those two atoms are 2.34 Å apart. Its largest moments, in μB, are 0.75 on Nb.", "energy_eV": {"HSE06": -383.701}, "of_which_Kumagai_Oba_correction_eV": 0.085, "nearest_atoms": ["Nb 1.15 0.12 -0.17", "H -1.15 -0.12 0.17", "O -0.75 -0.88 -0.28", "O -0.17 1.50 0.58", "O 0.32 0.68 -1.98", "O 2.64 1.19 -1.16", "O 1.68 -1.38 1.23", "O 2.16 1.10 1.46", "O 2.12 -1.47 -1.37", "O -2.54 1.15 -1.12", "O -2.99 1.08 1.50", "Zr -1.48 -0.36 -2.40", "Zr -1.97 -2.66 0.33", "O -1.16 -1.92 2.19", "O -2.94 -1.53 -1.36", "O -3.47 -1.45 1.26", "Zr -1.88 2.68 0.28"], "next_state_found": {"method": "HSE06", "higher_by_eV": {"HSE06": 0.03}, "net_spin_μB": 1, "structure": "One Nb lies on a 7-fold site of Zr, with 7 O at 2.01 to 2.22 Å and 1 H at 2.60 Å. One H lies between the sites, with 1 O at 0.97 Å. Those two atoms are 2.60 Å apart. Its largest moments, in μB, are 0.77 on Nb."}}, {"method": "HSE06", "charge": 0, "stable_for_fermi_levels_eV": [3.63, 4.2], "net_spin_μB": 0, "structure": "One Nb lies on a 7-fold site of Zr, with 1 H at 1.70 Å and 7 O at 1.96 to 2.32 Å. One H lies between the sites, with 1 Nb at 1.70 Å, 6 O at 2.10 to 2.40 Å and 1 Zr at 2.48 Å. Those two atoms are 1.70 Å apart.", "energy_eV": {"HSE06": -380.076}, "of_which_Kumagai_Oba_correction_eV": 0, "nearest_atoms": ["Nb 0.37 -0.06 -0.76", "H -0.37 0.06 0.76", "O -1.22 1.03 -1.11", "O -0.64 -1.74 -0.29", "O 1.19 1.45 0.51", "O -0.33 -0.71 -2.67", "O 1.97 -1.16 -1.78", "O -1.28 -0.83 2.59", "O 1.62 -1.12 0.78", "O 1.52 1.49 -2.06", "O -1.73 1.90 1.50", "Zr 0.00 -2.20 1.74", "Zr -2.91 0.38 2.23", "O 0.68 1.49 3.16", "Zr 2.26 0.39 2.19"], "next_state_found": {"method": "HSE06", "higher_by_eV": {"HSE06": 0.22}, "net_spin_μB": 0, "structure": "One Nb lies on a 7-fold site of Zr, with 1 H at 1.78 Å and 7 O at 1.95 to 2.43 Å. One H lies between the sites, with 1 Nb at 1.78 Å, 5 O at 2.04 to 2.37 Å and 2 Zr at 2.30 to 2.39 Å. Those two atoms are 1.78 Å apart."}}, {"method": "HSE06", "charge": -1, "stable_for_fermi_levels_eV": [4.2, 4.76], "net_spin_μB": 1, "structure": "One Nb lies on a 7-fold site of Zr, with 1 H at 1.77 Å and 7 O at 2.08 to 2.34 Å. One H lies between the sites, with 1 Nb at 1.77 Å, 6 O at 2.14 to 2.51 Å and 1 Zr at 2.25 Å. Those two atoms are 1.77 Å apart. Its largest moments, in μB, are 0.77 on Nb.", "energy_eV": {"HSE06": -375.877}, "of_which_Kumagai_Oba_correction_eV": 0.073, "nearest_atoms": ["Nb 0.35 -0.01 -0.81", "H -0.35 0.01 0.81", "O -1.37 1.12 -1.17", "O -0.73 -1.75 -0.34", "O -0.37 -0.63 -2.74", "O 1.11 1.56 0.50", "O -1.41 -0.80 2.58", "O 1.96 -1.13 -1.90", "Zr -0.11 -2.07 1.63", "O 1.62 -1.08 0.71", "O 1.47 1.57 -2.12", "O -1.80 1.96 1.45", "Zr 2.17 0.45 2.12", "O 0.59 1.55 3.12", "Zr -2.99 0.45 2.17"], "next_state_found": {"method": "HSE06", "higher_by_eV": {"HSE06": 0.09}, "net_spin_μB": 1, "structure": "One Nb lies on a 7-fold site of Zr, with 1 H at 1.83 Å and 7 O at 2.08 to 2.34 Å. One H lies between the sites, with 1 Nb at 1.83 Å, 5 O at 2.08 to 2.48 Å and 2 Zr at 2.18 to 2.42 Å. Those two atoms are 1.83 Å apart. Its largest moments, in μB, are 0.79 on Nb."}}, {"method": "HSE06", "charge": -2, "stable_for_fermi_levels_eV": [4.76, 5.21], "net_spin_μB": 2, "structure": "One Nb lies on a 7-fold site of Zr, with 7 O at 2.09 to 2.30 Å. One H lies between the sites, with 3 Zr at 1.99 to 2.36 Å and 4 O at 2.14 to 2.29 Å. Those two atoms are 3.13 Å apart. Its largest moments, in μB, are 1.46 on Nb.", "energy_eV": {"HSE06": -371.116}, "of_which_Kumagai_Oba_correction_eV": 0.266, "nearest_atoms": ["Nb -0.23 0.04 1.55", "H 0.23 -0.04 -1.55", "Zr 0.17 -1.98 -1.11", "Zr 0.63 0.04 -3.59", "O -1.95 1.19 1.26", "O -1.48 -1.45 2.40", "O 2.00 -1.09 -2.14", "O -1.23 -0.85 -0.13", "O 1.38 1.63 -2.33", "O 1.39 -1.06 0.51", "O 0.45 1.57 3.02", "O 0.94 -1.02 3.21", "O -0.51 -1.58 -3.07", "O 0.87 1.65 0.33", "Zr 2.37 0.46 -0.68", "O -1.51 1.96 -1.36", "O -1.09 1.14 -3.96"], "next_state_found": {"method": "HSE06", "higher_by_eV": {"HSE06": 0.06}, "net_spin_μB": 2, "structure": "One Nb lies on a 7-fold site of Zr, with 7 O at 2.09 to 2.30 Å. One H lies between the sites, with 2 Zr at 1.99 to 2.01 Å and 4 O at 2.18 to 2.25 Å. Those two atoms are 3.12 Å apart. Its largest moments, in μB, are 1.46 on Nb."}}, {"method": "HSE06", "charge": -3, "stable_for_fermi_levels_eV": null, "net_spin_μB": 1, "structure": "One Nb lies 0.57 Å from a 7-fold site of Zr, with 1 H at 1.83 Å, 5 O at 2.09 to 2.33 Å and 1 Zr at 2.69 Å. One H lies between the sites, with 1 Nb at 1.83 Å, 1 Zr at 1.96 Å and 2 O at 2.15 to 2.24 Å. Those two atoms are 1.83 Å apart. Of the host's other atoms, these have drawn together: Zr–O from 3.77 to 2.87 Å. Its largest moments, in μB, are 0.63 on Nb.", "energy_eV": {"HSE06": -365.591}, "of_which_Kumagai_Oba_correction_eV": 0.643}, {"method": "HSE06", "charge": -4, "stable_for_fermi_levels_eV": null, "net_spin_μB": 0, "structure": "One Nb lies 0.63 Å from a 7-fold site of Zr, with 1 H at 1.82 Å, 5 O at 2.12 to 2.35 Å and 1 Zr at 2.59 Å. One H lies between the sites, with 1 Nb at 1.82 Å, 1 Zr at 1.94 Å and 1 O at 2.16 Å. Those two atoms are 1.82 Å apart. Of the host's other atoms, these have drawn together: Zr–O from 3.77 to 2.79 Å.", "energy_eV": {"HSE06": -360.04}, "of_which_Kumagai_Oba_correction_eV": 1.158}, {"method": "HSE06", "charge": -5, "stable_for_fermi_levels_eV": null, "net_spin_μB": 1, "structure": "One Nb lies 0.56 Å from a 7-fold site of Zr, with 6 O at 2.08 to 2.65 Å and 1 Zr at 2.71 Å. One H lies between the sites, with 2 Zr at 1.94 to 2.01 Å and 5 O at 2.07 to 2.29 Å. Those two atoms are 4.10 Å apart. Of the host's other atoms, these have drawn together: Zr–O from 3.75 to 2.87 Å. Its largest moments, in μB, are 0.76 on Nb.", "energy_eV": {"HSE06": -354.021}, "of_which_Kumagai_Oba_correction_eV": 1.649}, {"method": "HSE06", "charge": -6, "stable_for_fermi_levels_eV": null, "net_spin_μB": 0, "structure": "One Nb lies 0.63 Å from a 7-fold site of Zr, with 5 O at 2.11 to 2.32 Å and 2 Zr at 2.72 to 2.85 Å. One H lies between the sites, with 2 Zr at 1.93 to 2.00 Å and 5 O at 2.07 to 2.28 Å. Those two atoms are 4.11 Å apart. Of the host's other atoms, these have drawn together: Zr–O from 3.75 to 2.84 Å.", "energy_eV": {"HSE06": -348.183}, "of_which_Kumagai_Oba_correction_eV": 2.403}], "search": {"charges_tried": [-6, -5, -4, -3, -2, -1, 0, 1, 2, 3], "r2SCAN_relaxations_in_the_small_cell": 625, "r2SCAN_relaxations_in_the_main_cell": 68, "HSE06_relaxations": 35}, "host_crystal": {"lattice": "relaxed in r²SCAN", "primitive_cell_Å": ["5.1540 0.0000 -0.0098", "0.0000 5.2256 0.0000", "-0.8618 0.0000 5.2606"], "atoms_Å": ["Zr 0.9036 0.2201 1.5249", "Zr 3.3885 5.0055 3.7259", "Zr 3.8195 2.8328 1.0956", "Zr 0.4727 2.3927 4.1552", "O -0.1904 3.8812 2.7459", "O 4.4826 1.3444 2.5049", "O 4.0516 1.2684 5.1352", "O 0.2405 3.9572 0.1156", "O 1.6574 0.8734 3.4432", "O 2.6348 4.3522 1.8076", "O 2.2039 3.4861 4.4379", "O 2.0883 1.7394 0.8129"], "static_permittivity_in_r2SCAN_xx_yy_zz": [22.5, 21.0, 16.8], "supercells": {"small": {"atoms": 72, "nearest_image_Å": 9.6}, "main": {"atoms": 144, "nearest_image_Å": 12.5, "matrix": [[-1, -2, -1], [1, -2, 1], [-2, 1, 1]], "k_point": [0.23, -0.23, 0.208]}, "large": {"atoms": 288, "nearest_image_Å": 16}}}, "notes_on_the_results": {"notes_with_values_in_HSE06_unless_they_name_another_method": ["Nb_Zr(+3) has a state in which atoms of the host have joined or left their sites to take the further holes, which isn't counted. It would lie under the less positive charges for a Fermi level below 0.44 eV.", "In HSE06 the host traps a hole by itself, 0.17 eV from the band's edge, so a further one that a defect holds no more than 0.05 eV deeper isn't counted."]}, "run_times": ["search of many r²SCAN relaxations, four at a time, in the small cell, 14 runs (72 to 73 atoms): 724 to 2,014 s each on 16 vCPUs (AMD EPYC, Intel Xeon).", "r²SCAN relaxation, in the main cell, 69 runs: 39 to 384 s each on 8 vCPUs (AMD EPYC, Intel Xeon).", "HSE06 band edges, in the primitive cell (12 atoms): 15 s on 32 vCPUs (AMD EPYC).", "r²SCAN band edges, in the primitive cell, 2 runs (12 atoms): 4 to 33 s each on 32 vCPUs (AMD EPYC).", "HSE06 relaxation, in the main cell, 36 runs: 6 to 28 s each on one H100.", "r²SCAN relaxation, in the large cell, 6 runs: 4 to 9 s each on one H100.", "PBE0 relaxation, in the main cell, 6 runs: 6 to 9 s each on one H100.", "PBE0 band edges, in the primitive cell (12 atoms): 13 s on 32 vCPUs (AMD EPYC)."]}